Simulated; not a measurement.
{"film": "amorphous SnO₂", "defect": "one added H", "series": "Added H atoms in amorphous SnO₂, from site to site", "method": "Plane-wave PAW DFT in our DFT code, at the one k-point (¼, ¼, ¼) and at the film's own fixed lattice. r²SCAN found the structures, with the middle of a smooth cutoff at 330 eV in the searches and then at 540 eV. HSE06, DD-PBE0 and HISS are single points at those structures, at 510 eV. DD-PBE0 has 1/ε∞ = 0.259 of exact exchange, by the film's calculated ε∞, and HISS is a double range-separated hybrid. An even number of electrons was relaxed without spin, and then tested for a lower magnetic state in r²SCAN, but in the hybrids only at saddles with a narrow gap. \"HSE06, relaxed\" is no single point, but has each structure converged again in HSE06. At each charge DFT relaxed starting structures about the site, and for a full shell that stayed there a learned potential proposed more. The lowest form at the site was taken, which needn't be the lowest in the cell. Where hops were searched, it then settled, step by step, into any lower minimum that it reaches with its electrons kept, either over less than 0.2 eV or, if that minimum is no hop away, by a way no higher than its lowest hop. Values are for the settled form unless they say otherwise. H was searched throughout one sphere, of radius 3.5 Å about an O, so its forms lie at different places. At +1 it's a hydroxyl. At −1 it was searched as H⁻ on metal, and separately as a hydroxyl beside two electrons that metals trap within 4.2 Å of the H, and a level takes the lower of those in each method unless it says otherwise. That second search mostly began by drawing two metals together as the O between them made way, or by making room for a lone pair on any Sn, Sb or Ge. It had no learned potential, hops or settling, so how fast its form arises is unknown, and charge 0 wasn't started from it. A formation energy has the Fermi level at the conduction edge, counts O from ½O₂ and H from ½H₂ at rest, and has Kumagai and Oba's correction for a charge's images. A level (q/q′) is the Fermi level at which those charges tie. Levels are counted from the same method's conduction edge in the perfect cell, with its atoms at rest, so a negative one is in the gap and a positive one in the band. That edge is at Γ, from a 2×2×2 mesh. Electrons that spread over more than a quarter of the atoms are the band's, and give no value. Atoms' shares and charges, lengths and harmonic wavenumbers are r²SCAN's. A free energy adds the ideal gas and three modes for each atom that comes or goes, and no other change in the film's vibrations or edges. To see whether the glass itself had relaxed, each full shell's form was undone, with any missing O put back in the best of up to 25 holes. A form one hop away wasn't, and may include such a gain. It's the end of one of the lowest few hops, and others may end lower. A metal counts as bonded to O and to H within 2.6 and 2.35 Å for Sn. A bond to O is broken or made if it passes that by 0.15 Å on both sides. Coordinates are in Å from the O, the vacant site, the H or the middle of two H.", "film's_making": "The film is modelled by 6 cubic and periodic cells of 156 atoms, with no surface and no hydrogen of their own. They're fully oxidised (Sn at +4), so no cation dopes them, and they have no carriers. A learned potential cooled each from a melt, at 30 K/ps from 1,900 to 700 K, at no pressure. r²SCAN relaxed the cells to zero pressure, though a cube keeps a shear stress, mostly of 1 to 2 GPa, and aged them: it put a vacancy (neutral, and +2) or a proton at each O, or a hydride beside each metal atom, relaxed, undid that and relaxed again, and kept forms that were over 0.04 eV lower with no O–O or metal–metal bond. A wider search can still find lower ones. A sputtered or ALD film isn't made so, and its structure may differ.", "known_errors": "A random sample of defects was repeated, across some tens of amorphous oxides of In or Sn with various other cations. At the same structures, 34 r²SCAN levels differed in VASP by 0.03 eV, and 70 formation energies by 0.05 (root mean squares; 2 and 4% of the gap). From each method's conduction edge, 136 levels lay on average 0.53 eV higher in r²SCAN than in the RPA with G₀W₀'s edge, and 0.38 higher in HSE06 (20 and 14% of G₀W₀'s gap). DD-PBE0's and HISS's differed from the RPA's by 2 and 4% of it (root mean squares), though their gaps are 19 and 23% wider. None of those was a one-electron level, or that of a hydroxyl's own search. At 16 sites in ten oxides with other cations than In, Ga and Zn, about 50% more starts were added to r²SCAN's search for a hydroxyl at −1. Fourteen kept their energy within 0.05 eV. One came out 0.09 eV higher, and one 0.74 lower, which lowers its level by about a third of r²SCAN's gap. The following tests are of the same methods in amorphous In–Ga–Zn oxides. At 34 sites r²SCAN's search was repeated with twice the effort and another seed. Of their 60 forms, 49 kept their energy within 0.05 eV. Seven came out lower, by up to 0.4 eV (about 30% of r²SCAN's gap), and four higher, by up to 0.75. Forms in five compositions were relaxed again in cells eight times as large, in r²SCAN at the lower cutoff and with no new search. Some bare vacancies then gave their electrons to the band, and fell by 0.4 to 1.5 eV (30% of r²SCAN's gap or more), so the small cell can hold forms that a film wouldn't. They were all three neutral ones whose filled level lay within 0.3 eV of the conduction edge, three of 13 from there to 0.7, and seven of nine at +1 within 0.6, but none of 13 deeper forms. With electrons kept at the defect, 39 levels moved by 0.05 eV (root mean square; 4% of that gap), and 81 formation energies by 0.06, but 20 others, in which more than five atoms move over 0.5 Å, by 0.18 (15%). Those tests were made before the hydroxyl was searched at −1. With about twice the starts its energy stayed within 0.05 eV at 17 of 24 sites, fell at six, by up to 0.3 eV (about 25% of r²SCAN's gap), and rose at one, by 0.4. A site then also starts from the whole cell's other minima, which lowered about one in eight, by a median of 0.3 eV and up to 1.2. Others may be missed by as much. In cells eight times as large, 20 forms with two electrons trapped beside one H were relaxed again too. Five of the nine whose filled level lay over r²SCAN's conduction edge or within 0.3 eV of it gave them to the band, but none of 11 deeper ones. With their electrons kept, their levels moved by 0.05 eV (root mean square; 3% of r²SCAN's gap). With the hydroxyl, 13 r²SCAN levels differed in VASP by 0.02 eV (2% of the gap), and 11 lay on average 0.57 eV over the RPA's, HSE06's 0.36 over, DD-PBE0's 0.04 under and HISS's 0.06 over (19, 12, 1 and 2% of G₀W₀'s gap). The correction for images puts its whole charge at the H, which by a model of two point charges lowers its level by about 0.02 eV.", "lab_check": "Nothing that this method gives for defects in this film has been checked against measurements. Against six measured amorphous oxides with Sn or Mg, HSE06's gaps were on average 31% too narrow, and HISS's and DD-PBE0's 12 and 15% off (root mean squares). What follows is of the same method in oxides of In, Ga and Zn alone. We found no measured thermodynamic level or formation energy of this defect in an amorphous film, so those and their trends with composition are unchecked. r²SCAN and HSE06 make H a shallow donor in crystalline ZnO, In₂O₃ and β-Ga₂O₃, as H or muonium is observed to be, while DD-PBE0 and HISS put its (+1/−1) level 0.3 eV under β-Ga₂O₃'s conduction edge. In dense amorphous InGaZnO₄ each method makes the lowest H⁺ stabler than the lowest H⁻ up to the conduction edge, in all eight cells, and in HSE06 no neutral atom was stable at any of 58 sites, as measured carriers and muons imply. A hydroxyl beside two trapped electrons, which was searched after that check, is stabler than the cell's lowest H⁺ at the edge in one of them in DD-PBE0 and HISS, and in none in r²SCAN or HSE06. With no bar set, H⁻'s filled level there (at the 50 or so sites where it stood out from the valence band) was on average 27% shallower in HSE06 than a measured state that grows with H but may be OH's, and 3 to 6% deeper in HISS and DD-PBE0. Five of hydrogen's harmonic wavenumbers in crystalline ZnO and In₂O₃ were 5.3% from measured ones in r²SCAN (root mean square, with the stretches' anharmonicity taken out), which just misses our bar of 5%. HSE06's gap of amorphous InGaZnO₄ is 21% under measured ones, and DD-PBE0's and HISS's are 8 to 9% over.", "cell": {"atoms": "Sn52 O104", "side_Å": 12.62, "film's_density_g/cm³": 6.41}, "site": "cell 4, site 154, an O that was chosen at random, apart from its cell's others", "cell's_gap_eV": {"r²SCAN": 1.07, "HSE06": 2.07, "DD-PBE0": 2.85, "HISS": 3.06, "HSE06, relaxed": 2.15}, "calculated_static_permittivity_in_the_correction": 13.4, "charges": [{"charge": "+1", "starting_structures": "61, of which 7 went to another place or bonding", "hydrogen_is": "a hydroxyl", "hydrogen": [{"nearest_O_Å": 1.036, "next_O_Å": 1.48, "between_those_O_Å": 2.5, "nearest_O's_metals": "Sn at 2.03 Å (6 O), Sn at 2.10 Å (5 O)", "Bader_charge_e": 0.65}], "from_the_chosen_site_Å": 1.45, "film's_change": {"furthest_move": "O by 0.66 Å", "move_over_0.5_Å": "2 O", "bonds_broken": "1 Sn–O", "bonds_made": "2 Sn–O"}, "atoms_within_3.5_Å_xyz": "H 0.00 0.00 0.00; O 0.94 -0.19 -0.40; O -1.22 0.20 0.81; Sn 2.17 0.69 0.95; O -1.18 2.02 -1.15; Sn 0.82 -1.74 -1.82; O 0.73 0.49 2.56; Sn -2.51 1.52 0.20; O -0.14 -0.39 -2.95; Sn -1.19 -0.21 2.77; O 1.40 2.62 0.62; O -0.72 -2.79 -1.14; O 0.63 -2.85 1.60; O 0.87 2.40 -2.31; O -2.38 -1.96 1.54", "H's_wavenumbers_cm⁻¹": [2401, 1368, 940], "formation_energy_eV": {"r²SCAN": -1.4, "HSE06": -1.31, "DD-PBE0": -0.98, "HISS": -0.95, "HSE06, relaxed": -1.24}, "of_which_the_images'_correction_in_r²SCAN_eV": 0.11, "to_add_for_a_free_energy_eV": {"for its H, against 0.05 bar of H₂": {"100 °C": 0.41}}}, {"charge": "0", "searched_without": "any start from the hydroxyl beside trapped electrons, which with one electron may be a form too, and the lowest", "starting_structures": "2, of which 1 trapped their charge elsewhere in the film and 1 gave electrons to the conduction band", "no_form": "r²SCAN found none here, and the hybrids weren't tried."}, {"charge": "−1", "searched_as": "H⁻ on metal", "starting_structures": "45, of which 2 went to another place or bonding and 18 gave electrons to the conduction band", "hydrogen_is": "H on metal", "hydrogen": [{"nearest_O_Å": 2.599, "its_metals": "Sn at 1.72 Å (5 O)", "Bader_charge_e": -0.34}], "from_the_chosen_site_Å": 1.65, "film's_change": {"furthest_move": "O by 1.35 Å", "move_over_0.5_Å": "8 O and 1 Sn", "bonds_broken": "5 Sn–O", "bonds_made": "2 Sn–O"}, "atoms_within_3.5_Å_xyz": "H 0.00 0.00 0.00; Sn -0.82 0.12 1.51; O 1.08 0.91 -2.18; O 1.63 1.93 0.71; O -1.22 2.19 1.07; O 0.35 -1.45 2.30; O -2.43 -0.90 0.90; O -0.48 -2.87 -0.20; Sn -2.27 -2.07 -0.60; O 2.81 -1.13 0.83; O -2.06 1.93 -1.61; O 0.06 1.25 3.00; O 1.88 -1.94 -1.97; Sn 2.03 2.47 -1.26; Sn -0.60 1.79 -2.90", "H's_wavenumbers_cm⁻¹": [1870, 733, 636], "highest_filled_Kohn–Sham_level_with_over_8%_on_H,_where_near_or_over_the_valence_edge_eV": {"r²SCAN": -0.98, "HSE06": -1.79, "DD-PBE0": -2.56, "HISS": -2.63, "HSE06, relaxed": -1.86}, "formation_energy_eV": {"r²SCAN": 1.65, "HSE06": 1.54, "DD-PBE0": 1.19, "HISS": 1.14, "HSE06, relaxed": 1.44}, "of_which_the_images'_correction_in_r²SCAN_eV": 0.1}, {"charge": "−1", "searched_as": "a hydroxyl beside two trapped electrons", "starting_structures": "125, of which 73 gave electrons to the conduction band, 11 went to another place or bonding and 5 trapped their charge elsewhere in the film", "hydrogen_is": "a hydroxyl", "hydrogen": [{"nearest_O_Å": 0.986, "next_O_Å": 1.89, "between_those_O_Å": 2.86, "nearest_O's_metals": "Sn at 2.05 Å (6 O), Sn at 2.11 Å (6 O)", "Bader_charge_e": 0.63}], "trapped_electrons": {"of_the_highest_filled_level": "Sn with 5 O has 27% (and gains 0.90 e), Sn with 5 O has 7% (and gains 0.24 e)", "closest_of_those_metals": "Sn–Sn at 3.25 Å, against 3.66 in the perfect film"}, "from_the_chosen_site_Å": 2.43, "film's_change": {"furthest_move": "O by 2.30 Å", "move_over_0.5_Å": "8 O and 3 Sn", "bonds_broken": "6 Sn–O", "bonds_made": "7 Sn–O"}, "atoms_within_3.5_Å_xyz": "H 0.00 0.00 0.00; O -0.81 0.21 0.53; O 1.47 0.02 -1.18; O 1.44 0.66 1.75; O -1.55 0.00 -1.96; Sn -1.87 1.56 -0.71; Sn -0.38 0.30 2.53; Sn 2.78 0.86 0.04; O -0.43 2.29 -1.86; O 1.13 -2.68 0.81; Sn 1.36 -1.41 -2.57; Sn -0.84 -3.13 0.13; O -3.45 0.39 -0.06; O -0.10 -2.67 -2.25", "H's_wavenumbers_cm⁻¹": [3332, 1144, 825], "trapped_electrons'_Kohn–Sham_level_eV": {"r²SCAN": -0.42, "HSE06": -0.93, "DD-PBE0": -1.65, "HISS": -1.47, "HSE06, relaxed": -0.95}, "formation_energy_eV": {"r²SCAN": 0.32, "HSE06": 0.07, "DD-PBE0": -0.27, "HISS": -0.38, "HSE06, relaxed": 0.02}, "of_which_the_images'_correction_in_r²SCAN_eV": 0.11, "relaxed_at_+1,_in_r²SCAN_at_the_lower_cutoff": {"over_the_form_given_at_+1_eV": 0.77, "film's_furthest_atom_from_its_first_place_Å": 2.33}}], "level_(+1/−1)_from_the_conduction_edge_eV": {"r²SCAN": 0.86, "HSE06": 0.69, "DD-PBE0": 0.35, "HISS": 0.29, "HSE06, relaxed": 0.63}, "that_level_with_each_form_at_−1_eV": {"searched as H⁻ on metal": {"r²SCAN": 1.52, "HSE06": 1.43, "DD-PBE0": 1.08, "HISS": 1.05, "HSE06, relaxed": 1.34}, "searched as a hydroxyl beside two trapped electrons": {"r²SCAN": 0.86, "HSE06": 0.69, "DD-PBE0": 0.35, "HISS": 0.29, "HSE06, relaxed": 0.63}}, "stable_charge_at_the_conduction_edge,_before_any_hop": {"r²SCAN": "+1", "HSE06": "+1", "DD-PBE0": "+1", "HISS": "+1", "HSE06, relaxed": "+1"}, "those_methods_agree_on_it": true, "notes": ["At charge +1, the film doesn't go back once the defect is undone, but in r²SCAN stays 0.09 eV over where it began.", "In the second form at −1, the film doesn't go back once the defect is undone, but in r²SCAN stays 1.60 eV over where it began."], "note_on_the_runs": "A run of rough relaxations has up to four, with the time of all and the steps of the longest.", "run_times": ["rough r²SCAN relaxations of a search, in our DFT code, 67 runs (156 to 157 atoms): 75 to 3,248 s each on 4 vCPUs (AMD EPYC, AMD EPYC 9755, Intel Xeon).", "relaxations with a learned potential, and not DFT, 2 runs (157 atoms): 5 to 7 s each on one shared H100.", "r²SCAN relaxation and single point, in our DFT code, 7 runs (156 to 157 atoms): 191 to 494 s each on 8 vCPUs (AMD EPYC, AMD EPYC 9755, Intel Xeon).", "single points in HSE06, DD-PBE0, HISS, with the search for lower states, in our DFT code, 4 runs (156 to 157 atoms): 34 to 53 s each on one H100.", "HSE06 relaxation and single point, in our DFT code, 4 runs (156 to 157 atoms): 19 to 29 s each on one H100.", "r²SCAN force constants by finite differences, in our DFT code, 3 runs (157 atoms): 501 to 608 s each on 8 vCPUs (AMD EPYC 9755, Intel Xeon).", "the molecule H₂ in each method, in our DFT code (2 atoms): 61 s on one H200.", "single points in r²SCAN, HSE06, DD-PBE0, HISS, with the search for lower states, in our DFT code (156 atoms): 102 s on one H100.", "single points in HSE06, with the search for lower states, in our DFT code (156 atoms): 34 s on one H100."]}